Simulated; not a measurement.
{"formula": "PbPdO2", "space_group": "Imma", "property": "Seebeck coefficient against doping and temperature", "of": {"carriers": "electrons"}, "method": {"name": "Boltzmann equation at a constant relaxation time, on r²SCAN's bands with spin–orbit coupling", "program": "The DFT code and BoltzTraP2 26.3.1", "known_error": "In our tests on six undoped semimetals at 300 K, it had the wrong sign in four, and missed the measured coefficients by 9 to 177 μV/K. In later tests with the DFT code on ScAs and WSi₂, whose bands overlap by over 1 eV, it had the right signs, and missed their small coefficients by up to 7 μV/K. In our tests on 18 doped crystals with gaps under 1 eV in r²SCAN, it missed 76 measured coefficients by 24 μV/K in the median, and nine in ten by under 100."}, "notes": ["BoltzTraP2 interpolated the bands from 165 k-points that symmetry leaves distinct, and misses further points near the edges by about 1 meV.", "Each mass is that of one parabolic band with as many electrons and the same conductivity or Seebeck coefficient. Those are of the electrons alone, and count the undoped crystal's own among them.", "The values without an axis are for grains of all orientations side by side.", "While one sign of carrier conducts, the coefficient depends on how the relaxation time changes with energy, and not on its length. The second set of values has scattering in proportion to the density of states, which in doped crystals missed measurements by more, nearly always falling short, and sometimes had the wrong sign. Among undoped semimetals it had the measured sign in CoSi, NbP, NbAs, TaAs and ScAs, but on r²SCAN's bands not in Fe₂VAl.", "Doping only moves the Fermi level in the static crystal's bands, which is crude at 10²¹ per cm³. Phonon drag and polarons are left out, and whether the crystal can be so doped or so heated isn't calculated."], "caution": "Some of these results are doubtful; see the notes after them.", "structure": {"cell": {"a": 5.465, "b": 9.458, "c": 4.711}, "sites": [["Pb", "4e", 0, 0.25, 0.4778], ["Pd", "4a", 0, 0, 0], ["O", "8g", 0.25, 0.5998, 0.25]], "relaxed_in": "r²SCAN", "starting_structure": "a measured one from the Crystallography Open Database"}, "values": {"net_doping_per_cm3": [1e+18, 1e+19, 1e+20, 1e+21], "seebeck_coefficient_microvolt_per_K": {"300 K": [29, -19, -126, -60], "600 K": [18, -1, -140, -109], "900 K": [9, -1, -92, -140]}, "seebeck_coefficient_with_scattering_by_density_of_states_microvolt_per_K": {"300 K": [90, 83, -32, -30], "600 K": [90, 90, 53, -48], "900 K": [84, 85, 78, -42]}, "seebeck_coefficient_by_axis_microvolt_per_K": {"a": {"300 K": [33, -10, -109, -58], "600 K": [26, 11, -115, -110], "900 K": [10, 2, -79, -147]}, "b": {"300 K": [34, -17, -138, -65], "600 K": [14, -7, -159, -116], "900 K": [1, -9, -108, -147]}, "c": {"300 K": [22, -29, -132, -58], "600 K": [15, -5, -145, -102], "900 K": [14, 4, -88, -130]}}, "conductivity_over_relaxation_time_1e18_per_ohm_m_s": {"300 K": [1.1, 1.1, 2.8, 25], "600 K": [2.9, 2.9, 3.6, 25], "900 K": [5.5, 5.4, 5.7, 24]}, "conductivity_over_relaxation_time_by_axis_1e18_per_ohm_m_s": {"a": {"300 K": [1.2, 1.1, 2.7, 19], "600 K": [2.8, 2.7, 3.3, 19], "900 K": [4.8, 4.7, 4.9, 19]}, "b": {"300 K": [0.87, 0.84, 2.3, 26], "600 K": [2.5, 2.5, 3.2, 26], "900 K": [5.0, 5.0, 5.3, 25]}, "c": {"300 K": [1.2, 1.2, 3.4, 32], "600 K": [3.4, 3.4, 4.4, 30], "900 K": [6.6, 6.5, 6.9, 28]}}, "undoped_seebeck_coefficient_microvolt_per_K": {"300 K": 34, "600 K": 20, "900 K": 10}, "undoped_seebeck_coefficient_with_scattering_by_density_of_states_microvolt_per_K": {"300 K": 90, "600 K": 90, "900 K": 84}, "undoped_seebeck_coefficient_by_axis_microvolt_per_K": {"a": {"300 K": 37, "600 K": 28, "900 K": 11}, "b": {"300 K": 39, "600 K": 16, "900 K": 3}, "c": {"300 K": 28, "600 K": 18, "900 K": 15}}, "undoped_conductivity_over_relaxation_time_1e18_per_ohm_m_s": {"300 K": 1.1, "600 K": 2.9, "900 K": 5.5}, "undoped_conductivity_over_relaxation_time_by_axis_1e18_per_ohm_m_s": {"a": {"300 K": 1.2, "600 K": 2.8, "900 K": 4.8}, "b": {"300 K": 0.88, "600 K": 2.5, "900 K": 5.0}, "c": {"300 K": 1.2, "600 K": 3.4, "900 K": 6.6}}, "undoped_carriers_of_each_sign_per_cm3": {"300 K": 1.2e+19, "600 K": 3.5e+19, "900 K": 7.2e+19}, "fermi_level_above_the_conduction_band_bottom_eV": {"300 K": [-0.01, 0.0, 0.07, 0.25], "600 K": [-0.04, -0.03, 0.03, 0.23], "900 K": [-0.07, -0.06, -0.01, 0.21]}, "conductivity_mass_in_electron_masses": {"300 K": [0.99, 0.99, 1.0, 1.1], "600 K": [1.1, 1.1, 1.1, 1.1], "900 K": [1.1, 1.1, 1.1, 1.2]}, "seebeck_mass_in_electron_masses": {"300 K": [1.0, 1.0, 1.2, 2.0], "600 K": [1.4, 1.4, 1.5, 2.0], "900 K": [1.7, 1.7, 1.8, 1.9]}, "highest_power_factor_over_relaxation_time_1e10_W_per_m_K2_s": {"300 K": 9.5, "600 K": 29, "900 K": 47}, "doping_at_that_power_factor_per_cm3": {"300 K": 7e+20, "600 K": 1e+21, "900 K": 1e+21}, "seebeck_coefficient_at_that_power_factor_microvolt_per_K": {"300 K": -72, "600 K": -109, "900 K": -140}, "with_a_coefficient_of_at_least_100_microvolt_per_K": {"highest_power_factor_over_relaxation_time_1e10_W_per_m_K2_s": {"300 K": 7.4}, "doping_at_that_power_factor_per_cm3": {"300 K": 3e+20}, "seebeck_coefficient_at_that_power_factor_microvolt_per_K": {"300 K": -101}}, "overlap_of_these_bands_eV": 0.01}, "ground_state": {"method": "r²SCAN", "program": "dft", "energy_above_hull_meV_per_atom": 0, "magnetic_order": "none"}, "notes_on_the_results": {"notes": ["The undoped crystal's own electrons and holes change the coefficient by 10 μV/K or more up to 10²⁰ per cm³ at 300 K, up to 10²⁰ at 600 K and up to 10²⁰ at 900 K, and the second set's often at heavier doping and lower temperature too. Those values, of which some even have their sign reversed, hang on the overlap, and on giving electrons and holes the same relaxation time. r²SCAN can close a real gap. HSE06 gives these bands a gap of 0.94 eV.", "The bands have an overlap of 0.01 eV, against a gap or overlap of under 0.05 eV without spin–orbit coupling. A narrow gap or an overlap can change much with the method, and these results with it.", "Within 0.3 eV of their bottom, the conduction bands have minima at Γ (one valley) and at the zone-boundary point k = (0.5, 0, 0.5) (2 valleys, 0.13 eV higher). Here k is in the reciprocal axes of the conventional cell. Valleys with a barrier of under 15 meV between them count as one.", "If the real crystal has a gap, even HSE06 may leave it too narrow or closed, since the structure was relaxed without one, which can move the bonds that set it.", "The undoped values hang on the overlap, and the coefficient above all on the assumption that electrons and holes have the same relaxation time.", "The highest power factor is sought among the dopings of 10¹⁷ to 10²¹ per cm³ that give the coefficient the carriers' own sign, and leave the Fermi level within 0.5 eV of the overlap. At 600 and 900 K it is still rising at one of those limits. At 300 K its coefficient is under 100 μV/K in size, so the carriers' own conduction of heat would leave a poor thermoelectric.", "The remaining notes are on the crystal's structure and ground state.", "The ground state's bands, in r²SCAN, touch or overlap only slightly, and that functional can close a real gap."]}, "run_times": {"this_property": ["r²SCAN+SOC single point with band energies, 3 runs (8 atoms, 432 k-points): from 13 s (bands at 25 k-points) to 22 s (bands at 122 k-points) on 16 vCPUs (AMD EPYC), summing to 51 s.", "BoltzTraP2, band interpolation and Boltzmann transport (8 atoms, 4 bands, 165 irreducible k-points): 4 s on 4 vCPUs (Intel Xeon).", "BoltzTraP2, band interpolation and search for valleys (8 atoms, 4 bands, 165 irreducible k-points): 2 s on 4 vCPUs (Intel Xeon).", "Together these used 14 vCPU-minutes."]}}